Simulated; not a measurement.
{"formula": "Sc2VNi9", "space_group": "P4/mmm", "property": "magnetic ground state among collinear orders", "method": {"name": "r²SCAN", "program": "dft", "known_error": "On metals of V to Ni other than oxides and halides in our tests, it told rightly whether a magnet has a net moment or is an antiferromagnet in 82 of 96, made strong magnets' net moments 14% too large on average, and gave moments to 13 of 22 that have no magnetic order. Its competing phases and elements may have used any of our builds. Put on one zero, their energies agreed within 0.13 meV per atom in nine of ten, but about one magnetic run in fifty ended in another state."}, "notes": ["The moments are spins alone, and a site's is that within a sphere whose radius is about 0.4 of its atom's shortest bond.", "A label such as Ni1 counts that element's sites, in the structure's order.", "Moments that are too large can reverse the polarisation's sign, as they do in iron.", "In our tests r²SCAN made most magnetic metals' net moments too large, a few by over half. A weak moment can be several times too large, and even a large one may not be real."], "caution": "Some of these results are doubtful; see the notes after them.", "structure": {"cell": {"a": 3.615, "c": 10.862}, "sites": [["Sc", "2g", 0, 0, 0.3311], ["V", "1a", 0, 0, 0], ["Ni", "1c", 0.5, 0.5, 0], ["Ni", "2e", 0, 0.5, 0.5], ["Ni", "2h", 0.5, 0.5, 0.3257], ["Ni", "4i", 0, 0.5, 0.1521]], "relaxed_in": "r²SCAN", "starting_structure": "a calculated one from the Alexandria database"}, "values": {"magnetic_order": "ferromagnetic", "kind_of_order_is_decided_in_this_method": false, "net_moment_μB_per_formula_unit": 0.3, "magnetisation_T": 0.025, "site_moments_μB": {"V": -0.05, "Ni1": 0.06, "Ni2": 0.12, "Ni3": 0.06}, "spin_polarisation_at_fermi_level_percent": -47, "list_of_orders": [{"order": "parallel spins", "energy_meV_per_magnetic_atom": 0}, {"order": "no moments", "energy_meV_per_magnetic_atom": 1.6}]}, "ground_state": {"method": "r²SCAN", "program": "dft", "energy_above_hull_meV_per_atom": 11}, "notes_on_the_results": {"notes": ["By their coarse meshes of k-points, the list's energies can be several meV off.", "The polarisation is averaged over about 0.1 eV, and is negative since it favours the minority spin.", "The magnetic order is undecided, since the lowest states are too close to rank with confidence. The values are for one of them. DFT often gives a metal weak moments that the real one lacks, so this one's may not be real.", "This is the lowest state found from six collinear starts. The list's distances and energies, per magnetic atom, are from rougher runs with fewer k-points, on the structure relaxed from parallel spins. With the full k-points, and relaxed only where that promised a gain, the best other state lies 1.4 meV per magnetic atom higher. The atoms that count as magnetic here are 2/9 of the Ni."]}}